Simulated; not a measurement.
{"formula": "Y2RuPdAl4", "space_group": "Amm2", "property": "electric field gradients and quadrupole couplings", "method": {"name": "r²SCAN", "program": "our DFT code", "known_error": "In our tests on 74 crystals, 83 quadrupole couplings of various elements lay typically 10% from the measured ones, and within 25% four times in five, though small ones can be far off."}, "notes": ["The gradients are for atoms at rest. Vzz is the tensor's principal value of largest size. A coupling is the size of eQVzz/h, for the isotope's tabulated quadrupole moment Q (Stone, IAEA, INDC(NDS)-0833, 2021). A site's number counts its element's sites in the structure's order.", "The gradient at Pd is what is left of large parts that cancel. In our repeats of gradients over 0.3 × 10²¹ V/m² that passed our other checks, our DFT code's and VASP's sizes differed by over a quarter at 3 of 36 sites of Pd and 12 of 55 of Pt."], "caution": "Some of these results are doubtful; see the notes after them.", "structure": {"cell": {"a": 7.113, "b": 4.196, "c": 10.198}, "sites": [["Y", "2a", 0, 0, 0], ["Y", "2b", 0.5, 0, 0.1294], ["Ru", "2a", 0, 0, 0.2754], ["Pd", "2b", 0.5, 0, 0.8491], ["Al", "4c", 0.1924, 0, 0.7187], ["Al", "4c", 0.304, 0, 0.4097]], "relaxed_in": "r²SCAN", "starting_structure": "a calculated one from the Open Quantum Materials Database"}, "values": {"sites": {"Y1": {"Vzz_1e21_V_per_m2": -8.59, "asymmetry": 0.63}, "Y2": {"Vzz_1e21_V_per_m2": -6.76, "asymmetry": 0.96}, "Ru": {"Vzz_1e21_V_per_m2": 5.61, "asymmetry": 0.29, "isotope": "101Ru", "quadrupole_coupling_size_MHz": 62.4, "highest_NQR_line_MHz": 18.4}, "Pd": {"Vzz_1e21_V_per_m2": -4.43, "asymmetry": 0.72, "isotope": "105Pd", "quadrupole_coupling_size_MHz": 70.6, "highest_NQR_line_MHz": 19.6}, "Al1": {"Vzz_1e21_V_per_m2": 2.45, "asymmetry": 0.27, "Vzz_axis": "at 53° to its shortest bond (to Pd)", "isotope": "27Al", "quadrupole_coupling_size_MHz": 8.68, "highest_NQR_line_MHz": 2.57}, "Al2": {"Vzz_1e21_V_per_m2": 1.98, "asymmetry": 0.78, "Vzz_axis": "at 69° to its shortest bond (to Ru)", "isotope": "27Al", "quadrupole_coupling_size_MHz": 7.0, "highest_NQR_line_MHz": 1.92}}}, "ground_state": {"method": "r²SCAN", "program": "our DFT code", "energy_above_hull_meV_per_atom": 56, "magnetic_order": "none"}, "notes_on_the_results": {"notes": ["By Löwdin's projections, Al1's p orbital along the axis of Vzz holds 0.70 electrons, and the two across it 0.78 each on average; Al2's p orbital along the axis of Vzz holds 0.74 electrons, and the two across it 0.80 each on average. These counts move charge from anions to cations, so they compare only between sites with like neighbours, and to about 0.03 electron. In our tests an imbalance of under 0.2 electron followed the gradient poorly.", "At Y1, Y2, Ru and Pd, a coarser mesh of k-points may change the gradient by up to a quarter, or by 0.04 × 10²¹ V/m² where it is small.", "Where the asymmetry is near 1, Vzz's sign and axis say little."]}, "run_times": {"this_property": ["Our DFT code, r²SCAN single point with electric field gradients, 2 runs (8 atoms): 14 s (1,344 k-points) and 23 s (2,700 k-points) on 16 vCPUs (AMD EPYC).", "Our DFT code, r²SCAN single point (8 atoms, 576 k-points): 30 s on 4 vCPUs (AMD EPYC).", "Together these used 12 vCPU-minutes."]}}